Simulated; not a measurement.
{"material": "amorphous SiO₂/largely crystalline HfO₂ with an oxide layer of 75% B and 25% Zr", "family": "dipole layers between amorphous silica and largely crystalline hafnia", "design": {"dopant": "B", "codopant": "Zr", "share": 25}, "added_cations_1e14_per_cm2": {"B": 5.44, "Zr": 1.81}, "method": "Learned potentials made this structure. NEP89 quenched the two films, and PET-MAD relaxed them, and then, with every mass set to 25 u, melted the middle of the stack at 5000 K, held it at 3200 K for 4.5 ps, cooled it to 1400 K in 9 ps and then to 100 K, and relaxed it. r²SCAN at 500 eV (PAW, Γ point, dipole correction) then relaxed it for up to 12 steps, towards 0.12 eV/Å. Atoms tagged 0 stayed where the potentials put them, and those tagged 2 moved as one body. The undoped stacks' and crystalline oxides' values were calculated beforehand in the DFT code, with the same PAW files. A threshold shift is the vacuum step of a blank, which is the same stack with a layer of HfO₂, less this stack's.", "check_against_measurements": "This method missed its check: for six elements, differences between mean shifts were 0.32 V off, where 0.25 was allowed and predicting no change gives 0.44. That supports a large change's direction, and not its size. The other quantities are unchecked. No measured shift was compared for B. No measured shift was compared for Zr.", "limits": "There is no silicon channel, gate metal or fixed charge, and the layer was put at the interface by hand. The potentials have no explicit long-range electrostatics. PET-MAD's energies favour large dipoles more than r²SCAN's do, so it probably exaggerates differences between layers. The slab's free faces can set its gap. The melt's height is fixed by an assumed volume for each oxide, which the added thickness mostly repeats.", "note": "This is one small glass. Its step scatters from glass to glass by 0.6 to 1.2 V, depending on the layer, so only the mean of many is a prediction. A state's shares are as the DFT code divides it among the atoms, and another division would give other shares.", "zero_of_the_shifts": "The blank only adds HfO₂ to HfO₂, which should shift nothing, yet its vacuum step lies 0.26 ± 0.05 V from that of the stack with no layer, for an unknown cause. So the zero of these shifts is unsure by about that much, and those from the blank were mostly more negative than the measured ones. This layer's mean shift is negative from the blank and positive from the stack with no layer, so the calculation doesn't show which way it moves a threshold.", "threshold_shift_of_all_cells_V": {"mean": -0.006, "standard_error": 0.083, "cells": 126, "mean_from_the_stack_with_no_layer": 0.252}, "r2SCAN": {"vacuum_step_hafnia_less_silica_eV": -0.622, "slab_gap_eV": 3.803, "highest_filled_state_shares": {"O": 0.94, "Si": 0.0, "Hf": 0.06, "Zr": 0.0, "B": 0.0}, "lowest_empty_state_shares": {"O": 0.43, "Si": 0.02, "Hf": 0.53, "Zr": 0.01, "B": 0.02}, "threshold_shift_V": -1.283, "largest_force_left_eV_per_angstrom": 0.079, "dopants": {"B": {"effective_coordination_number": 2.97, "oxygen_bond_angstrom": 1.37, "share_of_its_oxygens_on_Si": 0.39, "share_of_its_oxygens_on_Hf": 0.61}, "Zr": {"effective_coordination_number": 4.54, "oxygen_bond_angstrom": 2.046, "share_of_its_oxygens_on_Si": 0.22, "share_of_its_oxygens_on_Hf": 0.67}}, "Si_O_Si_bridges": 43, "oxygens_on_one_Si": 10, "O_O_bonds": 0}, "structure_from_the_learned_potentials": {"cell_angstrom": [10.5, 10.5, 29.0], "elements": "O O O O O Si O Si O O O O Si O Si O Si O Si O O O O Si O Si Si Si O Si O O O Si O Si Si O Si Si O O Si O O Si O Si O O O O O O O Si Si O O O O Si O O O O O O Si O O Si O Hf O O O O Hf Hf O O Hf O O Hf O O Hf O Hf O O O O O Hf O Hf O O O O O O O Hf O O O Hf Hf Hf O O Hf O Hf Hf O O O Hf Hf Hf O O O O O O Hf Hf Hf O O Hf O O O O O O Hf O Zr B O O O O O O Zr B B B B B O O O O O O", "tags": "000101110101011001100000000101101110000000101101110011000101111110111101122221211211221121212222121122221221211221121212221111222112111211111212111111111111111111111", "positions_angstrom": [[1.98, 3.914, 8.036], [7.871, 2.614, 8.154], [5.545, 5.747, 6.658], [4.645, 7.791, 10.051], [4.013, 0.08, 6.078], [10.394, 1.608, 11.312], [3.764, 5.075, 10.839], [1.765, 5.523, 14.666], [9.98, 6.447, 5.276], [10.147, 0.332, 12.27], [4.756, 4.007, 8.425], [5.137, 2.728, 13.505], [0.583, 4.335, 8.765], [6.765, 9.416, 10.239], [3.871, 8.534, 11.272], [0.914, 9.46, 9.015], [7.845, 2.907, 6.539], [0.802, 4.254, 15.017], [1.999, 0.028, 9.622], [8.814, 4.104, 6.017], [8.344, 1.584, 5.703], [6.611, 7.559, 8.335], [1.002, 4.284, 5.622], [5.262, 9.753, 6.694], [1.362, 9.98, 6.501], [8.335, 0.04, 6.226], [10.143, 5.045, 6.116], [9.373, 9.633, 13.031], [5.351, 8.254, 6.07], [7.526, 4.919, 11.107], [0.188, 5.883, 12.533], [2.798, 0.661, 8.329], [0.344, 3.001, 12.096], [6.451, 9.887, 11.763], [2.027, 9.312, 14.798], [9.176, 7.733, 5.914], [5.084, 4.227, 6.856], [10.095, 8.07, 7.211], [2.203, 3.553, 6.448], [0.196, 9.522, 7.566], [6.27, 3.27, 6.288], [4.989, 9.603, 8.281], [4.647, 1.763, 12.283], [9.394, 0.018, 7.481], [5.984, 0.92, 11.861], [4.698, 3.919, 10.132], [2.123, 1.965, 6.143], [3.67, 5.864, 12.274], [7.799, 9.645, 12.623], [6.169, 4.085, 10.825], [6.756, 10.362, 6.565], [8.835, 9.25, 5.297], [3.042, 7.366, 12.02], [9.549, 10.048, 14.583], [10.26, 2.956, 8.938], [2.582, 0.539, 6.73], [6.294, 7.138, 6.787], [2.962, 9.735, 10.67], [7.734, 7.048, 6.106], [5.118, 6.05, 12.975], [8.298, 4.567, 9.694], [10.344, 4.538, 11.729], [0.819, 6.912, 14.457], [2.685, 5.158, 13.363], [8.901, 1.92, 10.638], [10.331, 5.324, 7.719], [4.19, 2.531, 10.887], [0.56, 4.912, 10.287], [8.736, 2.996, 9.414], [3.516, 0.865, 13.029], [3.7, 4.014, 6.039], [5.792, 8.592, 9.247], [1.794, 1.515, 15.888], [1.853, 7.373, 22.196], [5.351, 0.69, 23.724], [0.103, 1.003, 21.898], [5.35, 3.497, 23.662], [1.694, 7.226, 19.977], [8.854, 2.123, 22.191], [6.288, 4.525, 16.566], [8.901, 2.337, 19.985], [1.851, 0.69, 23.719], [3.759, 3.803, 19.528], [0.007, 2.823, 17.77], [5.354, 8.75, 23.67], [5.354, 7.374, 22.201], [3.36, 5.853, 18.77], [0.663, 8.069, 17.578], [3.604, 10.038, 23.296], [4.882, 10.15, 18.468], [0.105, 10.04, 23.294], [4.824, 3.86, 17.625], [3.602, 1.004, 21.904], [8.853, 5.938, 23.721], [5.348, 5.936, 23.724], [7.107, 8.782, 21.719], [0.253, 2.554, 15.809], [0.103, 6.256, 21.902], [8.745, 1.389, 18.199], [7.14, 6.36, 11.758], [1.851, 5.936, 23.717], [3.602, 6.257, 21.901], [1.849, 3.497, 23.657], [7.102, 6.258, 21.909], [2.87, 10.107, 17.193], [3.596, 3.526, 21.707], [0.1, 4.786, 23.286], [10.25, 0.104, 18.438], [0.102, 8.777, 21.716], [8.844, 8.269, 19.834], [10.492, 3.765, 19.701], [3.599, 4.787, 23.288], [5.352, 2.122, 22.195], [7.063, 5.466, 18.145], [5.374, 5.014, 19.962], [7.104, 10.04, 23.3], [5.466, 2.445, 19.93], [1.852, 2.122, 22.188], [7.017, 8.986, 19.504], [1.856, 8.748, 23.665], [8.851, 3.498, 23.66], [0.098, 3.528, 21.703], [5.272, 6.602, 18.445], [6.288, 8.242, 15.68], [1.736, 0.947, 18.52], [7.18, 0.383, 18.768], [7.101, 3.531, 21.709], [7.103, 1.008, 21.91], [8.854, 8.749, 23.673], [1.867, 9.989, 19.72], [5.547, 6.346, 16.254], [7.101, 4.788, 23.293], [7.159, 4.06, 19.649], [5.404, 1.607, 18.025], [8.966, 4.936, 19.836], [8.858, 0.691, 23.721], [0.318, 8.754, 19.415], [1.596, 2.305, 20.039], [5.56, 7.702, 20.067], [7.232, 2.857, 17.861], [5.074, 1.653, 15.74], [3.611, 8.78, 21.714], [9.051, 1.289, 16.063], [8.854, 7.376, 22.202], [4.738, 9.304, 15.288], [3.325, 0.236, 14.941], [5.648, 2.503, 14.771], [3.46, 2.04, 18.383], [1.7, 4.838, 19.767], [2.6, 6.087, 15.91], [5.112, 9.045, 12.226], [7.575, 9.869, 15.881], [10.043, 8.172, 12.802], [2.122, 8.03, 16.3], [8.666, 0.026, 15.502], [6.386, 6.597, 12.931], [2.224, 6.084, 19.48], [0.153, 7.042, 13.251], [3.904, 9.446, 17.864], [6.879, 7.284, 13.986], [6.72, 3.286, 15.093], [6.64, 8.12, 17.749], [8.737, 4.385, 12.063], [3.84, 8.091, 17.706], [1.159, 1.176, 10.393]]}, "structure_after_r2SCAN": {"cell_angstrom": [10.5, 10.5, 29.0], "elements": "O O O O O Si O Si O O O O Si O Si O Si O Si O O O O Si O Si Si Si O Si O O O Si O Si Si O Si Si O O Si O O Si O Si O O O O O O O Si Si O O O O Si O O O O O O Si O O Si O Hf O O O O Hf Hf O O Hf O O Hf O O Hf O Hf O O O O O Hf O Hf O O O O O O O Hf O O O Hf Hf Hf O O Hf O Hf Hf O O O Hf Hf Hf O O O O O O Hf Hf Hf O O Hf O O O O O O Hf O Zr B O O O O O O Zr B B B B B O O O O O O", "tags": "000101110101011001100000000101101110000000101101110011000101111110111101122221211211221121212222121122221221211221121212221111222112111211111212111111111111111111111", "positions_angstrom": [[1.98, 3.914, 8.036], [7.871, 2.614, 8.154], [5.545, 5.747, 6.658], [4.677, 7.826, 10.068], [4.013, 0.08, 6.078], [10.402, 1.661, 11.31], [3.796, 5.157, 10.78], [1.789, 5.711, 14.529], [9.98, 6.447, 5.276], [10.177, 0.432, 12.316], [4.756, 4.007, 8.425], [5.072, 2.891, 13.256], [0.583, 4.335, 8.765], [6.805, 9.455, 10.186], [3.896, 8.611, 11.259], [0.914, 9.46, 9.015], [7.845, 2.907, 6.539], [0.744, 4.51, 14.838], [1.984, 0.049, 9.615], [8.814, 4.104, 6.017], [8.344, 1.584, 5.703], [6.611, 7.559, 8.335], [1.002, 4.284, 5.622], [5.262, 9.753, 6.694], [1.362, 9.98, 6.501], [8.335, 0.04, 6.226], [10.143, 5.045, 6.116], [9.371, 9.699, 12.977], [5.351, 8.254, 6.07], [7.526, 4.938, 11.056], [0.14, 5.97, 12.442], [2.798, 0.661, 8.329], [0.331, 3.054, 12.114], [6.467, 10.002, 11.677], [1.995, 9.555, 14.578], [9.176, 7.733, 5.914], [5.084, 4.227, 6.856], [10.095, 8.07, 7.211], [2.203, 3.553, 6.448], [0.196, 9.522, 7.566], [6.27, 3.27, 6.288], [4.989, 9.603, 8.281], [4.62, 1.853, 12.096], [9.394, 0.018, 7.481], [5.975, 1.029, 11.695], [4.699, 3.98, 10.085], [2.123, 1.965, 6.143], [3.718, 5.947, 12.209], [7.805, 9.812, 12.553], [6.17, 4.102, 10.786], [6.756, 10.362, 6.565], [8.835, 9.25, 5.297], [3.073, 7.446, 12.007], [9.497, 9.968, 14.559], [10.26, 2.956, 8.938], [2.582, 0.539, 6.73], [6.294, 7.138, 6.787], [2.967, 9.774, 10.64], [7.734, 7.048, 6.106], [5.174, 6.14, 12.888], [8.314, 4.58, 9.662], [10.326, 4.588, 11.709], [0.897, 7.113, 14.247], [2.719, 5.236, 13.272], [8.901, 1.949, 10.643], [10.331, 5.324, 7.719], [4.134, 2.583, 10.714], [0.573, 4.914, 10.276], [8.735, 3.004, 9.407], [3.486, 0.97, 12.816], [3.7, 4.014, 6.039], [5.813, 8.607, 9.24], [1.782, 1.746, 15.662], [1.891, 7.72, 21.848], [5.388, 1.037, 23.376], [0.14, 1.35, 21.55], [5.388, 3.844, 23.314], [1.748, 7.556, 19.648], [8.892, 2.47, 21.843], [6.292, 4.816, 16.231], [8.926, 2.655, 19.641], [1.888, 1.037, 23.371], [3.773, 4.093, 19.19], [0.018, 3.072, 17.43], [5.392, 9.097, 23.322], [5.392, 7.721, 21.852], [3.401, 6.144, 18.478], [0.712, 8.326, 17.278], [3.642, 10.385, 22.947], [4.946, 10.43, 18.203], [0.142, 10.387, 22.946], [4.848, 4.145, 17.288], [3.64, 1.351, 21.556], [8.891, 6.284, 23.373], [5.386, 6.283, 23.376], [7.145, 9.129, 21.371], [0.231, 2.754, 15.485], [0.14, 6.603, 21.554], [8.766, 1.681, 17.881], [7.164, 6.416, 11.615], [1.889, 6.283, 23.369], [3.64, 6.604, 21.553], [1.887, 3.844, 23.308], [7.14, 6.605, 21.56], [2.925, 10.388, 16.939], [3.634, 3.873, 21.358], [0.138, 5.133, 22.938], [10.254, 0.377, 18.105], [0.14, 9.124, 21.368], [8.877, 8.551, 19.519], [10.523, 4.083, 19.348], [3.637, 5.134, 22.94], [5.389, 2.469, 21.847], [7.089, 5.741, 17.79], [5.413, 5.299, 19.627], [7.142, 10.387, 22.952], [5.5, 2.759, 19.592], [1.889, 2.469, 21.84], [7.055, 9.278, 19.185], [1.894, 9.095, 23.317], [8.889, 3.845, 23.312], [0.136, 3.875, 21.355], [5.3, 6.878, 18.161], [6.274, 8.485, 15.424], [1.753, 1.265, 18.178], [7.232, 0.679, 18.498], [7.139, 3.878, 21.361], [7.141, 1.354, 21.562], [8.892, 9.096, 23.325], [1.874, 10.318, 19.389], [5.492, 6.628, 15.981], [7.139, 5.134, 22.945], [7.202, 4.352, 19.303], [5.442, 1.882, 17.716], [8.998, 5.245, 19.467], [8.895, 1.038, 23.373], [0.341, 9.071, 19.093], [1.65, 2.643, 19.684], [5.599, 8.011, 19.744], [7.256, 3.132, 17.502], [5.075, 1.87, 15.484], [3.649, 9.127, 21.366], [9.062, 1.498, 15.714], [8.892, 7.723, 21.853], [4.666, 9.463, 15.059], [3.308, 0.454, 14.75], [5.626, 2.715, 14.509], [3.5, 2.322, 18.054], [1.695, 5.172, 19.418], [2.615, 6.277, 15.767], [5.143, 9.16, 12.175], [7.412, 10.242, 15.623], [10.01, 8.259, 12.616], [2.2, 8.265, 16.065], [8.607, 0.212, 15.292], [6.437, 6.696, 12.791], [2.256, 6.403, 19.162], [0.154, 7.164, 13.091], [3.951, 9.731, 17.625], [6.954, 7.429, 13.8], [6.685, 3.528, 14.773], [6.704, 8.381, 17.437], [8.718, 4.411, 12.043], [3.88, 8.379, 17.482], [1.147, 1.204, 10.379]]}, "run_times": ["melt and quench of 2 cells with the learned potential PET-MAD, 64 runs (165 atoms): 2,003 to 8,393 s each on 4 vCPUs (AMD EPYC, Intel Xeon).", "r²SCAN relaxation, 128 runs (165 atoms): 113 to 844 s each on 16 vCPUs (AMD EPYC, Intel Xeon).", "HSE06 single point, 4 runs (165 atoms): 447 to 680 s each on 16 vCPUs (AMD EPYC, Intel Xeon)."]}